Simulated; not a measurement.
{"formula": "Zn2OSe", "space_group": "I-42d", "property": "surface energy and band edges", "of": {"face": "(1 1 0)", "termination": "Zn, with OSe at 0.27 Å beneath it as cut"}, "method": {"name": "r²SCAN on a slab, with HSE06 for the band edges that are marked so", "program": "dft", "known_error": "In our tests on ten faces, ionisation energies were on average 0.4 eV off in HSE06 and 0.8 in r²SCAN, and up to 1.1 and 1.7 too low (MgO), and seven faces' affinities 0.3 and 0.4 eV off on average, and up to 0.9 and 1.2; the surface energy is untested."}, "notes": ["The cut breaks 5.5 Zn–O (2.01 Å) and 5.5 Zn–Se (2.44 Å) bonds per nm², for the two new faces together.", "The slab is bare and stoichiometric. A learned potential (PET-OMat) chose its cut and starting positions, from which r²SCAN relaxed it, with its middle held. A reconstruction may have been missed.", "The remaining notes are on the crystal's structure and ground state.", "The gap of an oxide of Zn, Cd, In or tetravalent Sn in r²SCAN is often half the real one."], "structure": {"cell": {"a": 5.092, "c": 10.129}, "sites": [["Zn", "8d", 0.176, 0.25, 0.125], ["O", "4a", 0, 0, 0], ["Se", "4b", 0, 0, 0.5]], "relaxed_in": "r²SCAN", "starting_structure": "a calculated one from the Alexandria database", "slab": {"atoms": 40, "thickness_A": 18.0, "surface_cell": {"a": 6.21, "b": 6.21, "gamma": 109.2}}}, "values": {"surface_energy_J_per_m2": 0.58, "ionisation_energy_eV": 5.91, "electron_affinity_eV": 4.76, "ionisation_energy_hse06_eV": 6.31, "electron_affinity_hse06_eV": 4.48, "gap_at_face_eV": 1.15, "tensile_surface_stress_averaged_over_directions_N_per_m": 0.1, "outer_atoms_move_out_from_slab_middle_A": {"Zn": -0.46}}, "ground_state": {"method": "r²SCAN", "program": "dft", "energy_above_hull_meV_per_atom": 102, "magnetic_order": "none"}, "run_times": {"this_property": ["The learned potential PET-OMat, first guess at the structure, which DFT may not use (8 atoms): 7 s on 4 vCPUs (AMD EPYC).", "The learned potential PET-OMat, screening and relaxations of candidate slabs, 3 runs (at most 128 atoms): from 39 s (1 face) to 7.2 min (13 faces) on 16 vCPUs (AMD EPYC), summing to 9.0 min.", "r²SCAN relaxation in a fixed cell, 6 runs (cell with vacuum): from 14 s (24 atoms, 9 k-points, 4 steps) to 59 s (80 atoms, 8 k-points, 6 steps) on 16 vCPUs (AMD EPYC), summing to 3.3 min.", "r²SCAN single point, 6 runs (cell with vacuum): from 15 s (48 atoms, 6 k-points) to 39 s (80 atoms, 8 k-points) on 16 vCPUs (AMD EPYC), summing to 2.4 min.", "r²SCAN single point, 6 runs: from 10 s (8 atoms, 112 k-points) to 41 s (24 atoms, 16 k-points, cell with vacuum) on 4 vCPUs (AMD EPYC), summing to 2.2 min.", "r²SCAN single point with band energies, 3 runs (cell with vacuum): from 40 s (40 atoms, 16 k-points, bands at 20 k-points) to 2.2 min (80 atoms, 8 k-points, bands at 18 k-points) on 16 vCPUs (AMD EPYC), summing to 4.2 min.", "r²SCAN single point with band energies, 2 runs (8 atoms, bands at 1 k-point): 6 s (75 k-points) and 8 s (147 k-points) on 4 vCPUs (AMD EPYC).", "HSE06 single point, 4 runs: from 15 s (8 atoms, 147 k-points) to 2.4 min (48 atoms, 6 k-points, cell with vacuum) on 16 vCPUs (AMD EPYC), summing to 4.1 min.", "Together these used 6.3 vCPU-hours.", "These runs were for 3 cuts of its faces together."]}}